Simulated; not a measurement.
{"formula": "TlAg2CrF8", "space_group": "P2/m", "property": "magnetocrystalline anisotropy and orbital moments", "method": {"name": "r²SCAN with spin–orbit coupling, in the projected form, by second variation", "program": "dft", "known_error": "On insulators with first-row d³ or high-spin d⁵ ions in our tests, it missed the measured anisotropy by up to 0.35 meV per magnetic atom. On eight of those in the DFT code, second variation missed by up to 0.13 meV, which was half of that crystal's measured value, and gave the wrong sign for one with a tiny anisotropy. r²SCAN has no unique form for spins that can tilt. On 60 random magnets with small cells, in the DFT code but with older PAW data and coarser k-meshes, the spin–orbit part in its multicollinear form, which we trust less, differed from the projected form's by a median of 21%, and had the other sign for 6. In the projected form, second variation came within 10% of self-consistent runs for 56 of the 58 of those that had both."}, "notes": ["These values belong to the calculated collinear order, which may well not be the real one, and another order would have others.", "In the calculated order, spins are opposed in all of the Cr–Cr pairs at 5.15 Å and in none at 5.37 Å. The real crystal's pattern can be another.", "Spin–orbit coupling is added to the collinear state by second variation. In r²SCAN the spin moments within atomic spheres are Cr ±2.35 μB. This calculation leaves out the U, so its moments and gap differ from the ground state's. Without spin–orbit coupling, and on a rough k-mesh, the gap is about 0.7 eV.", "With so heavy an element, second variation can be a third off a self-consistent result.", "The anisotropy is for 0 K, and includes the dipolar energy. We haven't tested the orbital moments against measurements.", "The remaining notes are on the crystal's structure and ground state.", "In our tests on five chlorides and bromides, the gap in r²SCAN with a U was up to 1.5 eV too narrow. We have tested no fluoride, whose gap may be several eV too narrow.", "r²SCAN+U can choose the wrong magnetic order, or give one to a crystal that really has none."], "caution": "Some of these results are doubtful; see the notes after them.", "structure": {"cell": {"a": 5.145, "b": 6.639, "c": 5.367, "beta": 91.32}, "sites": [["Tl", "1a", 0, 0, 0], ["Ag", "2l", 0.5, 0.2716, 0.5], ["Cr", "1b", 0, 0.5, 0], ["F", "2m", 0.3102, 0, 0.2581], ["F", "2n", 0.2882, 0.5, 0.222], ["F", "4o", 0.1523, 0.282, 0.811]], "relaxed_in": "r²SCAN+U (U = 1 eV on Cr)", "starting_structure": "a calculated one from the Alexandria database"}, "values": {"anisotropy_constant_MJ_per_m3": 0.052, "anisotropy_energy_meV_per_magnetic_atom": 0.06, "easy_axis": "[−0.86 0 1]", "hard_axis": "b", "direction_is_clear_of_the_known_error": false, "orbital_moments_μB": {"spins along [−0.86 0 1]": {"Cr": -0.028}, "spins along [1 0 0.80]": {"Cr": -0.03}}}, "ground_state": {"method": "r²SCAN+U", "program": "dft", "energy_above_hull_meV_per_atom": 48, "magnetic_order": "antiferromagnetic", "kind_of_order_is_decided_in_this_method": false}, "notes_on_the_results": {"notes": ["The easiest direction comes out as [−0.86 0 1]. Spins along [1 0 0.80] cost 0.060 meV per magnetic atom more, and along b, the hardest, 0.092. The barrier between the first two is K = 0.052 MJ/m³. In our tests on insulators semilocal functionals have missed by as much as this K, so which direction is easiest is in some doubt.", "In meV per magnetic atom, the energy along [1 0 0.80] less that along [−0.86 0 1] is made of +0.061 from spin–orbit coupling in second variation and −0.001 from the dipolar fields between the atoms (without a sample's shape). Half the change in each element's spin–orbit energy is Tl +0.001, Ag +0.006, Cr +0.046, F +0.008. That splits what two elements cause together equally between them, and would add up to the first part if second order were exact.", "Orbital moments are means over a site's atoms, projected on orthogonalised (Löwdin) atomic orbitals, in second variation, and positive where parallel to the atom's spin.", "The dipolar part is summed over the spin density of the run without spin–orbit coupling. It leaves out each atom's field on itself, taking an atom to be all the points that lie nearest to it. With touching spheres as the atoms, it would be +0.005 meV per magnetic atom, in place of −0.001.", "In its projected form, r²SCAN sees the spin density only along the direction that is being tested, so a tilt of the spins away from that direction has no exchange field.", "The finest k-mesh has 432 points, with a smearing of 0.05 eV. The directions are compared by their free energies at that smearing. The PAW data and the cutoff, of 627 eV, are the defaults of the DFT code.", "The remaining notes are on the crystal's structure and ground state.", "The magnetic order is undecided, since the lowest states are too close to rank with confidence.", "The gap depends on the order: in r²SCAN+U and on the same k-points, another state, with a net moment of 3.0 μB per formula unit, has a gap that is 0.13 eV narrower."]}, "run_times": {"this_property": ["r²SCAN single point (24 atoms, 54 k-points, spin-polarised): 42 s on 8 vCPUs (Intel Xeon).", "NumPy and SciPy, dipolar sum over the spin density: 20 s on 8 vCPUs (Intel Xeon).", "r²SCAN single point with force-theorem magnetic anisotropy, continued from the converged state (24 atoms, 54 k-points, 432-point k-mesh for the non-self-consistent bands, spin-polarised): 5.8 min on 8 vCPUs (Intel Xeon).", "Together these used 55 vCPU-minutes."]}}